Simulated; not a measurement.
{"formula": "Sr9H14O2", "space_group": "P-3", "property": "Bader charges", "method": {"name": "r²SCAN, with Bader's analysis of the density", "program": "our DFT code", "known_error": "In our tests on over 100 crystals, our DFT code's and VASP's mean charges of an element differed by 0.01 e in the median, and by about 0.3 e at most, in perchlorates, where our DFT code's match a calculation with all the electrons."}, "notes": ["A Bader charge is not an oxidation state: in a salt it's usually smaller, and in an alloy it also counts how the atoms share the space.", "Our own script averages the atoms' charges, and gives any maximum of the density on a bond between two like atoms of a non-metal or metalloid to those atoms.", "The remaining notes are on the crystal's structure and ground state.", "The gap in r²SCAN is typically 20 to 30% too narrow, by our tests."], "structure": {"cell": {"a": 7.24, "c": 10.14}, "sites": [["Sr", "1a", 0, 0, 0], ["Sr", "2d", "1/3", "2/3", 0.0276], ["Sr", "6g", 0.0463, 0.3491, 0.3374], ["O", "2d", "1/3", "2/3", 0.2565], ["H", "2c", 0, 0, 0.2532], ["H", "6g", 0.0339, 0.6825, 0.9097], ["H", "6g", 0.0513, 0.3699, 0.5894]], "relaxed_in": "r²SCAN", "starting_structure": "a calculated one from the Alexandria database"}, "values": {"mean_charges_e": {"Sr": 1.52, "O": -1.49, "H": -0.77}, "mean_basin_volumes_Å3": {"Sr": 20.5, "O": 19.4, "H": 16.9}}, "ground_state": {"method": "r²SCAN", "program": "our DFT code", "energy_above_hull_meV_per_atom": 45, "magnetic_order": "none"}, "run_times": {"this_property": ["Our DFT code, r²SCAN single point with Bader charges (25 atoms, 81 k-points): 9 s on 16 vCPUs (Intel Xeon)."]}}